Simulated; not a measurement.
{"formula": "Zr3Rh7Si4", "space_group": "C2/m", "property": "electric field gradients and quadrupole couplings", "method": {"name": "r²SCAN", "program": "dft", "known_error": "In our tests on 74 crystals, 83 quadrupole couplings of various elements lay typically 10% from the measured ones, and within 25% four times in five, though small ones can be far off."}, "notes": ["The gradients are for atoms at rest. Vzz is the tensor's principal value of largest size. A coupling is the size of eQVzz/h, for the isotope's tabulated quadrupole moment Q (Stone, IAEA, INDC(NDS)-0833, 2021). A site's number counts its element's sites in the structure's order."], "structure": {"cell": {"a": 14.673, "b": 3.893, "c": 8.95, "beta": 124.12}, "sites": [["Zr", "2a", 0, 0, 0], ["Zr", "4i", 0.3288, 0, 0.335], ["Rh", "2c", 0, 0, 0.5], ["Rh", "4i", 0.1652, 0, 0.4273], ["Rh", "4i", 0.3045, 0, 0.9583], ["Rh", "4i", 0.4937, 0, 0.7211], ["Si", "4i", 0.1118, 0, 0.8352], ["Si", "4i", 0.3345, 0, 0.7282]], "relaxed_in": "r²SCAN", "starting_structure": "a calculated one from the Alexandria database"}, "values": {"sites": {"Zr1": {"Vzz_1e21_V_per_m2": -8.94, "asymmetry": 0.24, "Vzz_axis": "at 22° to its shortest bond (to Si)", "isotope": "91Zr", "quadrupole_coupling_size_MHz": 38.1, "highest_NQR_line_MHz": 11.3}, "Zr2": {"Vzz_1e21_V_per_m2": -1.68, "asymmetry": 0.19, "Vzz_axis": "at 45° to its shortest bond (to Rh)", "isotope": "91Zr", "quadrupole_coupling_size_MHz": 7.14, "highest_NQR_line_MHz": 2.13}, "Rh1": {"Vzz_1e21_V_per_m2": -7.91, "asymmetry": 0.79}, "Rh2": {"Vzz_1e21_V_per_m2": 2.7, "asymmetry": 0.52}, "Rh3": {"Vzz_1e21_V_per_m2": -5.49, "asymmetry": 0.75}, "Rh4": {"Vzz_1e21_V_per_m2": -6.51, "asymmetry": 0.41}, "Si1": {"Vzz_1e21_V_per_m2": 1.47, "asymmetry": 0.37}, "Si2": {"Vzz_1e21_V_per_m2": -2.15, "asymmetry": 0.07}}}, "ground_state": {"method": "r²SCAN", "program": "dft", "energy_above_hull_meV_per_atom": 0, "magnetic_order": "none"}, "notes_on_the_results": {"notes": ["At Rh1, Rh2, Rh3, Rh4, Si1 and Si2, a coarser mesh of k-points may change the gradient by up to a quarter, or by 0.04 × 10²¹ V/m² where it is small."]}, "run_times": {"this_property": ["r²SCAN single point with electric field gradients, 2 runs (14 atoms): 18 s (432 k-points) and 36 s (960 k-points) on 16 vCPUs (AMD EPYC)."]}}